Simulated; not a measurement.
{"formula": "CuS2", "space_group": "R-3m", "property": "plasma frequency and Fermi velocity", "method": {"name": "r²SCAN", "program": "The DFT code and BoltzTraP2 26.3.1", "known_error": "In our tests on 28 metals, its plasma frequencies missed the measured ones by 13% in the median and were mostly too high, most of all in the magnets Fe and FeSn, at 1.7 and 2.6 times the measured."}, "notes": ["BoltzTraP2 interpolated the bands from 512 irreducible k-points. The sums over the Fermi surface are at 300 K, without spin–orbit coupling. The plasma frequency is Drude's, unscreened. All electrons are taken to have one mean free path λ, which isn't calculated. Correlations that make electrons heavier are left out."], "caution": "The crystal's structure or ground state is in some doubt; see the notes after the results.", "structure": {"cell": {"a": 3.659, "c": 13.333}, "sites": [["Cu", "3a", 0, 0, 0], ["S", "6c", 0, 0, 0.424]], "relaxed_in": "r²SCAN", "starting_structure": "a calculated one from the Alexandria database"}, "values": {"plasma_frequency_eV": 5.2, "rms_fermi_velocity_1e5_m_per_s": 6.4, "resistivity_times_mean_free_path_1e-16_ohm_m2": 12.1, "lowest_plasma_frequency_eV": 4.84, "highest_plasma_frequency_eV": 5.85, "resistivity_times_mean_free_path_along_best_axis_1e-16_ohm_m2": 9.44, "resistivity_times_mean_free_path_along_worst_axis_1e-16_ohm_m2": 14.0}, "ground_state": {"method": "r²SCAN", "program": "dft", "energy_above_hull_meV_per_atom": 42, "magnetic_order": "none"}, "notes_on_the_results": {"notes": ["The plasma frequency is 4.84 eV in the ab plane and 5.85 along c, with a root mean square of 5.20. On their own k-mesh, these sums have 0.43 states per eV and atom at the Fermi level.", "The resistivity times λ is 14.0 × 10⁻¹⁶ Ω m² in the ab plane and 9.44 along c, with a harmonic mean of 12.1.", "The remaining notes are on the crystal's structure and ground state.", "Another structure of this formula, one from the Materials Project in space group Pnnm, lies 34 meV per atom below the crystal."]}, "run_times": {"this_property": ["r²SCAN single point with band energies, 3 runs (3 atoms, 972 k-points): from 10 s (bands at 165 k-points) to 13 s (bands at 320 k-points) on 4 vCPUs (Intel Xeon), summing to 35 s.", "BoltzTraP2, band interpolation and Boltzmann transport, 2 runs (3 atoms, 2 bands): 5 s (165 irreducible k-points) and 6 s (512 irreducible k-points) on 4 vCPUs (AMD EPYC).", "Together these used 3.1 vCPU-minutes."]}}